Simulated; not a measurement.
{"formula": "NbWPt14", "space_group": "P4/mmm", "property": "relaxed structure and formation energy", "method": {"name": "r²SCAN", "program": "our DFT code", "known_error": "On alloys and other crystals with few anions or none in our tests, it missed measured formation enthalpies by 0.05 eV per atom and volumes by 1.5% on average. Its competing phases and elements may have used any of our builds. Put on one zero, their energies agreed within 0.13 meV per atom in nine of ten, but about one magnetic run in fifty ended in another state."}, "notes": ["A learned potential took the relaxation's first steps, and DFT finished it. No distortion of lower symmetry was looked for, except any that an order of spins or orbitals brings, so the crystal may be unstable against one.", "The values with spin–orbit coupling rest on a further run, with no atom moved. All the others leave it out. In our tests on six compounds, our DFT code and VASP differed by 0.01 eV per atom on average in the coupling's effect on the formation energy.", "The hull is built from a list of measured and predicted phases of these elements, in the same method. Most of those were relaxed by a learned potential and then loosely by DFT, which in a few left the potential's cell as it was.", "In our tests the cohesive energies of 22 transition metals missed by 0.4 eV per atom on average, and a compound carries its elements' errors in proportion.", "The states at the Fermi level are averaged over about 0.1 eV.", "A label such as Pt1 counts that element's sites, in the structure's order.", "The formation energy is relative to bcc Nb, bcc W and fcc Pt.", "Our list of phases has no other structure of this formula, so none was compared."], "structure": {"cell": {"a": 5.575, "c": 7.919}, "sites": [["Nb", "1a", 0, 0, 0], ["W", "1c", 0.5, 0.5, 0], ["Pt", "1b", 0, 0, 0.5], ["Pt", "1d", 0.5, 0.5, 0.5], ["Pt", "2e", 0, 0.5, 0.5], ["Pt", "2f", 0, 0.5, 0], ["Pt", "8r", 0.2514, 0.2514, 0.241]], "relaxed_in": "r²SCAN", "before_relaxation": {"source": "a calculated one from the Alexandria database", "space_group": "P4/mmm", "cell": {"a": 5.648, "c": 7.895}, "sites": [["Nb", "1a", 0, 0, 0], ["W", "1c", 0.5, 0.5, 0], ["Pt", "1b", 0, 0, 0.5], ["Pt", "1d", 0.5, 0.5, 0.5], ["Pt", "2e", 0, 0.5, 0.5], ["Pt", "2f", 0, 0.5, 0], ["Pt", "8r", 0.2516, 0.2516, 0.242]]}}, "values": {"formation_energy_eV_per_atom": -0.295, "energy_above_hull_meV_per_atom": 41, "cohesive_energy_eV_per_atom": 6.17, "band_gap_eV": 0.0, "states_at_fermi_level_per_eV_per_atom": 0.78, "unenhanced_sommerfeld_coefficient_mJ_per_K2_per_mol_of_atoms": 1.83, "density_g_per_cm3": 20.29, "volume_Å3_per_atom": 15.38, "magnetic_order": "none", "formation_energy_with_spin_orbit_eV_per_atom": -0.274, "band_gap_with_spin_orbit_eV": 0.0, "states_at_fermi_level_with_spin_orbit_per_eV_per_atom": 0.83, "dimensions_of_bonding": 3, "is_polar": false, "nearest_neighbours_Å": {"Pt–Pt": 2.74, "W–Pt": 2.74, "Nb–Pt": 2.75}, "neighbours": {"Nb": "12 Pt (8 at 2.75 and 4 at 2.79 Å) [cuboctahedron]", "W": "12 Pt (8 at 2.74 and 4 at 2.79 Å) [cuboctahedron]", "Pt1, Pt2 and Pt3": "12 Pt at 2.79 to 2.85 Å [cuboctahedron]", "Pt4": "8 Pt at 2.74 Å, 2 Nb at 2.79 Å and 2 W at 2.79 Å [cuboctahedron]", "Pt5": "1 W at 2.74 Å, 10 Pt at 2.74 to 2.85 Å and 1 Nb at 2.75 Å [cuboctahedron]"}, "shortest_distances_of_other_pairs_Å": {"Nb–W": 3.94}, "lowest_mixture_of_other_formulas": [{"formula": "NbPt8", "space_group": "I4/mmm", "share_of_atoms": 0.562, "formation_energy_eV_per_atom": -0.415, "structure_is_by_analogy": true}, {"formula": "WPt8", "space_group": "I4/mmm", "share_of_atoms": 0.281, "formation_energy_eV_per_atom": -0.208, "structure_is_from": "OQMD"}, {"formula": "WPt4", "space_group": "I4/m", "share_of_atoms": 0.156, "formation_energy_eV_per_atom": -0.276, "structure_is_by_analogy": true}], "energy_above_that_mixture_meV_per_atom": 41}, "notes_on_the_results": {"notes": ["No lower state came from starting with parallel or opposed spins."]}, "run_times": {"relaxation_and_ground_state": ["The learned potential PET-MAD, first guess at the structure, which DFT may not use (16 atoms): 16 s on 4 vCPUs (AMD EPYC).", "Our DFT code, r²SCAN single point, 21 runs (16 atoms): from 13 s (150 k-points, light settings) to 74 s (150 k-points, spin-polarised, light settings) on 4 vCPUs (Intel Xeon), summing to 13 min.", "Our DFT code, r²SCAN single point, 2 runs (16 atoms): 19 s (864 k-points) and 69 s (150 k-points, spin-polarised, light settings) on 16 vCPUs (Intel Xeon).", "Our DFT code, r²SCAN relaxation, 2 runs (16 atoms, 4 steps): 14 s (150 k-points) and 41 s (864 k-points) on 16 vCPUs (Intel Xeon).", "Our DFT code, r²SCAN single point with band energies (16 atoms, 245 k-points, bands at 100 k-points): 20 s on 16 vCPUs (Intel Xeon).", "Our DFT code, r²SCAN single point with density of states (16 atoms, 72 k-points, 576-point k-mesh for the density of states): 12 s on 16 vCPUs (Intel Xeon).", "Our DFT code, r²SCAN+SOC single point with density of states (16 atoms, 72 k-points, 576-point k-mesh for the density of states): 39 s on 16 vCPUs (Intel Xeon).", "Together these used 1.9 vCPU-hours."]}}